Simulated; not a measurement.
{"formula": "CdBeTe2", "space_group": "I-42d", "property": "infrared spectrum", "method": {"name": "r²SCAN+rVV10, from the harmonic vibrations at Γ and the Born charges, with the response to a field in r²SCAN", "program": "dft", "known_error": "In our tests of r²SCAN on 200 measured infrared and Raman lines of 41 crystals, half of the frequencies were within 1.6% and nine in ten within 7%, soft ones worst, but no intensity was compared with a measurement."}, "notes": ["By symmetry, the optical modes are A1 + 3B1, seen in Raman spectra alone; 3B2 + 6E, seen in both Raman and infrared spectra; and 2A2, seen in neither.", "Only a few kinds of bond are examined in naming a mode's motion, so it may also stretch others.", "The lines are at their harmonic, transverse frequencies. Stability away from Γ wasn't calculated. Intensities are areas, averaged over directions and for a mole of the formula as it's written. A relative one has the largest as 100, and is null where symmetry forbids the line. Brackets give the direction of the field that is absorbed. Only the main shares of the kinetic energy are given.", "The values leave out spin–orbit coupling.", "The remaining notes are on the crystal's structure and ground state.", "The gap in r²SCAN+rVV10 is typically 20 to 30% too narrow, by our tests.", "With spin–orbit coupling a gap in r²SCAN+rVV10 is usually too narrow, so it needn't be nearer the real one than the gap without."], "values": {"infrared_active_lines": 9, "strongest_line_cm-1": 434, "its_intensity_km_per_mol": 523, "total_intensity_km_per_mol": 1112, "highest_polar_longitudinal_frequency_cm-1": 453, "lines": [{"frequency_cm-1": 48, "symmetry": "E (⊥ c)", "relative_intensity": 0, "raman_active": true, "kinetic_energy": "Cd 52%, Te 47%"}, {"frequency_cm-1": 68, "symmetry": "B1", "relative_intensity": null, "raman_active": true, "kinetic_energy": "Cd 68%, Te 31%"}, {"frequency_cm-1": 74, "symmetry": "B2 (∥ c)", "relative_intensity": 2, "raman_active": true, "kinetic_energy": "Te 53%, Cd 43%"}, {"frequency_cm-1": 94, "symmetry": "E (⊥ c)", "relative_intensity": 5, "raman_active": true, "kinetic_energy": "Te 76%, Cd 20%"}, {"frequency_cm-1": 131, "symmetry": "A2", "relative_intensity": null, "raman_active": false, "kinetic_energy": "Te 100%"}, {"frequency_cm-1": 132, "symmetry": "A1", "relative_intensity": null, "raman_active": true, "kinetic_energy": "Te 100%"}, {"frequency_cm-1": 145, "symmetry": "A2", "relative_intensity": null, "raman_active": false, "kinetic_energy": "Te 100%"}, {"frequency_cm-1": 149, "symmetry": "E (⊥ c)", "relative_intensity": 19, "raman_active": true, "kinetic_energy": "Cd 50%, Te 49%"}, {"frequency_cm-1": 152, "symmetry": "B2 (∥ c)", "relative_intensity": 6, "raman_active": true, "kinetic_energy": "Te 72%, Cd 27%"}, {"frequency_cm-1": 154, "symmetry": "E (⊥ c)", "relative_intensity": 0, "raman_active": true, "kinetic_energy": "Te 53%, Cd 47%"}, {"frequency_cm-1": 158, "symmetry": "B1", "relative_intensity": null, "raman_active": true, "kinetic_energy": "Te 68%, Cd 31%"}, {"frequency_cm-1": 398, "symmetry": "E (⊥ c)", "relative_intensity": 12, "raman_active": true, "kinetic_energy": "Be 96%", "motion": "stretches Be–Te"}, {"frequency_cm-1": 417, "symmetry": "B2 (∥ c)", "relative_intensity": 67, "raman_active": true, "kinetic_energy": "Be 93%", "motion": "stretches Be–Te"}, {"frequency_cm-1": 434, "symmetry": "E (⊥ c)", "relative_intensity": 100, "raman_active": true, "kinetic_energy": "Be 97%", "motion": "stretches Be–Te"}, {"frequency_cm-1": 456, "symmetry": "B1", "relative_intensity": null, "raman_active": true, "kinetic_energy": "Be 99%", "motion": "stretches Be–Te"}]}, "structure": {"cell": {"a": 6.141, "c": 11.774}, "sites": [["Cd", "4a", 0, 0, 0], ["Be", "4b", 0, 0, 0.5], ["Te", "8d", 0.3002, 0.25, 0.125]], "relaxed_in": "r²SCAN+rVV10", "starting_structure": "a calculated one from the Alexandria database"}, "ground_state": {"method": "r²SCAN+rVV10", "program": "dft", "energy_above_hull_meV_per_atom": 18, "magnetic_order": "none"}, "notes_on_the_results": {"notes": ["The Born charges, as means over directions and each element's atoms, are 2.15 for Cd, 1.59 for Be and −1.87 for Te."]}, "run_times": {"this_property": ["r²SCAN+rVV10 finite-difference Γ-point phonons with their ground state (8 atoms, 75 k-points): 30 s on 16 vCPUs (AMD EPYC).", "r²SCAN DFPT permittivity and Born charges with their ground state (8 atoms, 75 k-points, further k-points of its own for the field's response): 21 s on 16 vCPUs (AMD EPYC).", "Together these used 14 vCPU-minutes."]}}